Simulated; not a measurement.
{"formula": "Ce2AuP2O", "space_group": "P-1", "property": "a calculation that gave no result", "of": {"calculation": "a calculation of field gradients", "settings": {"element": "Au", "spin_orbit": false}}, "method": {"name": "a calculation of field gradients, for the crystal as relaxed in r²SCAN", "program": "dft"}, "notes": ["The remaining notes are on the crystal's structure and ground state.", "r²SCAN leaves the 4f electron of trivalent Ce at the Fermi level, which can make an insulator a metal. A partly filled 4f shell has several states in r²SCAN, and a calculation can end in one that is up to 0.1 eV per atom above the lowest.", "Beside the open 4f shell of trivalent Ce, Eu or Yb, the gap in r²SCAN usually opens at the 4f levels, and was 4 to 8 times too narrow in our tests on five oxides.", "r²SCAN can choose the wrong magnetic order, or give one to a crystal that really has none."], "caution": "The crystal's structure or ground state is in some doubt; see the notes after the results.", "structure": {"cell": {"a": 4.242, "b": 7.897, "c": 7.942, "alpha": 77.72, "beta": 75.15, "gamma": 75.28}, "sites": [["Ce", "2i", 0.1356, 0.1863, 0.0464], ["Ce", "2i", 0.1827, 0.7654, 0.3848], ["Au", "2i", 0.404, 0.3724, 0.2949], ["P", "2i", 0.1519, 0.4745, 0.7332], ["P", "2i", 0.4265, 0.954, 0.6429], ["O", "2i", 0.274, 0.8718, 0.0764]], "relaxed_in": "r²SCAN", "starting_structure": "a measured one from the Crystallography Open Database"}, "ground_state": {"method": "r²SCAN", "program": "dft", "energy_above_hull_meV_per_atom": 0, "magnetic_order": "ferromagnetic", "kind_of_order_is_decided_in_this_method": false}, "notes_on_the_results": {"notes": ["It was stopped before it finished.", "The remaining notes are on the crystal's structure and ground state.", "The crystal's relaxation began in space group C2/m with 12 atoms in the primitive cell, and didn't keep that symmetry.", "The magnetic order is undecided, since an order that lay near or below parallel spins in rougher runs has no final run on this structure."]}, "run_times": {"this_calculation": ["r²SCAN single point with electric field gradients, with its SCF unconverged, 2 runs (24 atoms, 240 k-points, spin-polarised, 800 eV cutoff): 22 to 41 min each on 32 vCPUs (AMD EPYC).", "r²SCAN single point with electric field gradients, out of memory (24 atoms, 240 k-points, spin-polarised, 800 eV cutoff): 3 s on 32 vCPUs (Intel Xeon).", "Together these used 34 vCPU-hours."]}}